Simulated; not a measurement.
{"formula": "NaTiP2O7", "space_group": "P2_1/c", "property": "electronic permittivity and Born charges", "method": {"name": "HSE06 perturbation theory, with the ions held, on the structure from r²SCAN+U (U = 1.4 eV on Ti), in its magnetic order", "program": "dft", "known_error": "In our tests of HSE06 on 15 magnetic insulators, beside four in which it gave no value or didn't finish, the electronic permittivity was typically 6% from the measured one, and no crystal's mean error was much over 10%, except in two compounds of Eu, whose values were 20 and 51% too high."}, "notes": ["The indices and the reflectance, at normal incidence, hold well below the gap and above the vibrations, and the polarisability is by Clausius and Mossotti's relation. A single permittivity is a mean over directions, and the single index and the reflectance follow from the mean electronic permittivity. The principal indices are listed lowest first, and the birefringence is their spread.", "Tensors have x along a and y in the plane of a and b, and a Born tensor is that of the atom at its site's listed position, with a row for each direction of the field. An element's sites are numbered in the structure's order.", "The structure's stability wasn't tested in HSE06.", "The remaining notes are on the crystal's structure and ground state.", "r²SCAN+U can choose the wrong magnetic order, or give one to a crystal that really has none.", "A U can give moments to a compound with one d electron that really has none, as it does the metal SrVO₃, and VO₂, whose ions really pair."], "caution": "The crystal's structure or ground state is in some doubt; see the notes after the results.", "values": {"electronic_permittivity": 2.75, "refractive_index": 1.66, "principal_refractive_indices": [1.64, 1.657, 1.676], "birefringence": 0.036, "reflectance_below_the_gap": 0.061, "electronic_polarisability_Å3_per_formula_unit": 11.7, "electronic_permittivity_tensor": [[2.69, 0, 0.02], [0, 2.75, 0], [0.02, 0, 2.81]], "born_charges_e": [{"site": "Na", "mean": 1.16, "tensor": [[1.18, 0.03, -0.06], [-0.01, 1.21, -0.01], [-0.05, 0.08, 1.11]]}, {"site": "Ti", "mean": 3.86, "tensor": [[3.62, 0, 0.11], [-0.11, 3.78, -0.59], [0.32, 0.44, 4.19]]}, {"site": "P1", "mean": 3.8, "tensor": [[3.85, 0.72, 0.15], [0.63, 3.66, -0.48], [0.07, -0.11, 3.87]]}, {"site": "P2", "mean": 3.88, "tensor": [[3.89, -0.33, 0.15], [-0.37, 3.76, 0.5], [-0.22, 0.1, 3.97]]}, {"site": "O1", "mean": -1.92, "tensor": [[-2.25, -0.98, -0.98], [-0.77, -1.69, -0.65], [-0.76, -0.6, -1.82]]}, {"site": "O2", "mean": -1.74, "tensor": [[-1.43, 0.39, 0.22], [0.38, -2.19, -0.81], [0.24, -0.59, -1.6]]}, {"site": "O3", "mean": -1.77, "tensor": [[-1.13, -0.27, 0.37], [-0.23, -1.64, 0.66], [0.3, 0.59, -2.52]]}, {"site": "O4", "mean": -1.84, "tensor": [[-1.1, -0.06, -0.31], [-0.02, -1.75, -0.79], [-0.19, -0.83, -2.68]]}, {"site": "O5", "mean": -1.88, "tensor": [[-1.98, -0.99, 0.71], [-0.94, -1.92, 0.74], [0.71, 0.66, -1.74]]}, {"site": "O6", "mean": -1.83, "tensor": [[-3.16, -0.26, -0.04], [-0.43, -1.27, -0.03], [-0.03, -0.01, -1.06]]}, {"site": "O7", "mean": -1.72, "tensor": [[-1.49, 0.38, -0.33], [0.47, -1.95, 0.61], [-0.39, 0.57, -1.71]]}]}, "structure": {"cell": {"a": 7.408, "b": 7.916, "c": 9.787, "beta": 111.8}, "sites": [["Na", "4e", 0.2158, 0.0216, 0.2108], ["Ti", "4e", 0.2392, 0.0082, 0.7508], ["P", "4e", 0.1729, 0.713, 0.9552], ["P", "4e", 0.4273, 0.2447, 0.0433], ["O", "4e", 0.036, 0.5836, 0.8552], ["O", "4e", 0.1284, 0.607, 0.3969], ["O", "4e", 0.1953, 0.704, 0.1154], ["O", "4e", 0.3172, 0.2171, 0.8796], ["O", "4e", 0.3218, 0.1356, 0.6059], ["O", "4e", 0.3742, 0.6578, 0.939], ["O", "4e", 0.4845, 0.0816, 0.132]], "relaxed_in": "r²SCAN+U (U = 1.4 eV on Ti)", "starting_structure": "a calculated one from the Materials Project"}, "ground_state": {"method": "r²SCAN+U", "program": "dft", "energy_above_hull_meV_per_atom": 0, "magnetic_order": "ferromagnetic", "kind_of_order_is_decided_in_this_method": false}, "notes_on_the_results": {"notes": ["The remaining notes are on the crystal's structure and ground state.", "The magnetic order is undecided, since the lowest states are too close to rank with confidence.", "The gap depends on the order: in r²SCAN+U and on the same k-points, another state, with opposed spins and no net moment, has a gap that is 0.12 eV wider."]}, "run_times": {"this_property": ["HSE06 single point (44 atoms, 12 k-points, spin-polarised): 14 min on 16 vCPUs (Intel Xeon).", "HSE06 DFPT permittivity and Born charges with their ground state (44 atoms, 12 k-points, further k-points of its own for the field's response, spin-polarised): 22 min on 32 vCPUs (Intel Xeon).", "Together these used 15 vCPU-hours."]}}